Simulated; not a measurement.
{"material": "ZrIr₂ on AlSb(001)", "family": "metallic compounds on III–V and II–VI semiconductors", "design": {"semiconductor": "AlSb", "face": "(001)", "contact": "ZrIr2"}, "name": "ZrIr₂ on AlSb(001)", "semiconductor": "AlSb", "semiconductor_face": "(001)", "contact": "ZrIr2", "contact_structure": "relaxed from COD 1522490", "contact_space_group": "Fd-3m", "spin": "none, so any magnetic order is left out", "terminating_element": null, "segregated_element": null, "method": "Periodic cells of alternating semiconductor and contact, each with two interfaces and its own orientation of the contact, which takes the strain. The learned potential PET-MAD chose each cell's endings and arrangement. Our DFT code then relaxed all but the semiconductor's middle in r²SCAN (PAW, 480 eV). A barrier joins r²SCAN's Fermi level to the bulk's HSE06 band edges through the electrostatic potential in that middle, with spin–orbit coupling in the valence edge. It and the interface energy are means of the cell's two interfaces. The interface energy is against the bulk semiconductor and the strained contact, whose strain energy is the learned potential's, at the chemical potentials given, which are in the middle of any range that is left free, and against the pure element for any added atoms. That with no reservoir has each cell at the potentials that favour it least, of those that the two crystals allow. A relaxation has settled once its forces are under 0.12 eV/Å and the next step promises under 0.03 eV, or once they are under 0.35 eV/Å and two steps have gained under 0.03 eV.", "check_against_measurements": {"summary": "This method failed its comparison with measurements on such contacts. Against 47 published barriers of cleanly laid contacts on III–V crystals, nearly all pure metals and two on an antimony-covered face, it was 0.30 eV off (root mean square), and 0.19 eV too low on average. The difference between two contacts on one crystal was 0.22 eV off, which is worse than the 0.17 eV of predicting none, though the difference between two semiconductors under one metal did beat that. These compounds, the ordered alloys and interface energies are unchecked. So these values are this method's, and aren't known to be a real contact's.", "properties": {}}, "notes": ["every interface is clean and at 0 K; the search lets the outer 3 to 4 Å of each crystal mix, which for a reactive metal can take up most or all of the contact, as that may be only 11 Å thick", "the search is short and can miss the lowest arrangement, and the barriers have no image lowering or band bending", "the k-mesh is shifted to leave out the zone's centre, so states at a band's very edge aren't sampled; a negative barrier means that the Fermi level lies in the band, and its size is rough", "VASP supplied the band edges' small steps from the k-mesh to the true extrema, and the spin–orbit shift"], "caution": "Some of these results are doubtful; see the notes after them.", "electron_barrier_eV": 0.98, "hole_barrier_eV": 0.59, "hse06_band_gap_eV": 1.57, "interface_energy_J_per_m2": 0.73, "interface_energy_with_no_reservoir_J_per_m2": 0.9, "values_are": "means over the cells", "cells_without_a_result": 0, "barrier_standard_error_eV": 0.1, "barrier_standard_error_is": "from the 0.14 eV by which such a contact's cells usually scatter", "chemical_potentials_against_the_elements_eV": {"Al": -0.27, "Sb": -0.27, "Zr": -1.12, "Ir": -0.56}, "cells": [{"contact_face": "(110)", "contact_strains_percent": [2.5, -3.4], "area_angstrom2": 114.6, "formula": "Al57Ir60Sb48Zr29", "electron_barrier_eV": 0.98, "hole_barrier_eV": 0.59, "interface_energy_J_per_m2": 0.62, "rough_electron_barriers_at_the_semiconductors_upper_and_lower_faces_from_the_field_in_its_middle_eV": [1.1, 0.86], "k_mesh": [4, 2, 1], "largest_force_eV_per_angstrom": 0.217, "relaxation_settled": false, "thickest_mixed_layer_angstrom": 2.0, "contact_atoms": 89, "contact_atoms_over_3.6_angstrom_from_the_semiconductors": 47, "structure_from_the_learned_potential": {"lattice_angstrom": [[8.74, 0.0, 0.0], [0.0, 13.11, 0.0], [0.971, 4.215, 38.397]], "species": ["Ir", "Ir", "Ir", "Zr", "Zr", "Zr", "Zr", "Zr", "Zr", "Ir", "Ir", "Ir", "Ir", "Ir", "Ir", "Ir", "Ir", "Ir", "Ir", "Al", "Zr", "Zr", "Zr", "Zr", "Ir", "Zr", "Al", "Ir", "Al", "Ir", "Al", "Ir", "Al", "Al", "Al", "Al", "Sb", "Sb", "Sb", "Sb", "Sb", "Sb", "Al", "Al", "Al", "Al", "Al", "Al", "Sb", "Sb", "Sb", "Sb", "Sb", "Sb", "Al", "Al", "Al", "Al", "Al", "Al", "Sb", "Sb", "Sb", "Sb", "Sb", "Sb", "Al", "Al", "Al", "Al", "Al", "Al", "Sb", "Sb", "Sb", "Sb", "Sb", "Sb", "Al", "Al", "Al", "Al", "Al", "Al", "Sb", "Sb", "Sb", "Sb", "Sb", "Sb", "Al", "Al", "Al", "Al", "Al", "Al", "Sb", "Sb", "Sb", "Sb", "Sb", "Sb", "Al", "Al", "Al", "Al", "Al", "Al", "Sb", "Sb", "Sb", "Sb", "Sb", "Sb", "Al", "Al", "Al", "Al", "Al", "Al", "Sb", "Sb", "Ir", "Sb", "Al", "Al", "Sb", "Sb", "Al", "Ir", "Sb", "Al", "Al", "Al", "Ir", "Ir", "Ir", "Ir", "Ir", "Al", "Ir", "Ir", "Zr", "Zr", "Ir", "Zr", "Zr", "Zr", "Ir", "Zr", "Ir", "Ir", "Ir", "Ir", "Ir", "Ir", "Ir", "Ir", "Ir", "Ir", "Ir", "Zr", "Zr", "Zr", "Zr", "Zr", "Zr", "Ir", "Ir", "Ir", "Ir", "Ir", "Ir", "Ir", "Ir", "Ir", "Ir", "Ir", "Ir", "Zr", "Zr", "Zr", "Zr", "Zr", "Zr", "Ir", "Ir", "Ir", "Ir", "Ir", "Ir", "Ir", "Ir", "Ir"], "cartesian_positions_angstrom": [[4.564, 8.703, -15.678], [1.7, 13.11, -15.659], [7.445, 4.29, -15.619], [7.507, 9.285, -15.512], [1.608, 8.127, -15.474], [4.608, 0.516, -15.489], [4.563, 3.711, -15.456], [7.57, 12.531, -15.445], [1.639, 4.925, -15.41], [0.267, 2.218, -15.176], [3.152, 10.92, -15.142], [6.001, 6.487, -15.107], [6.561, 2.096, -14.271], [3.551, 6.68, -14.171], [5.509, 10.652, -14.085], [2.538, 1.906, -13.913], [8.345, 6.222, -13.9], [0.899, 11.305, -13.821], [0.254, 8.687, -13.073], [0.1, 0.688, -13.115], [6.112, 8.155, -13.05], [3.085, 9.167, -13.022], [6.028, 4.763, -12.955], [3.209, 12.57, -12.931], [3.262, 4.325, -12.891], [0.276, 3.744, -12.891], [7.561, 10.858, -12.787], [6.109, 13.006, -12.678], [4.702, 2.15, -12.66], [1.663, 6.523, -11.966], [4.102, 6.517, -11.741], [7.066, 2.319, -11.681], [5.164, 10.856, -11.602], [2.119, 2.064, -11.48], [1.357, 10.823, -11.451], [8.009, 6.592, -11.412], [2.17, 4.519, -10.186], [2.055, 8.489, -10.141], [6.496, 8.853, -10.12], [6.545, 0.267, -10.078], [6.75, 4.343, -10.027], [2.211, 12.994, -9.923], [4.431, 4.391, -8.586], [4.306, 8.675, -8.539], [8.692, 13.095, -8.507], [8.669, 8.787, -8.505], [4.428, 13.101, -8.439], [0.094, 4.388, -8.416], [4.361, 2.22, -6.978], [4.372, 6.525, -6.972], [4.369, 10.874, -6.976], [0.012, 2.166, -6.954], [-0.002, 6.601, -6.948], [0.001, 10.941, -6.95], [6.555, 10.925, -5.408], [6.555, 2.185, -5.408], [6.555, 6.555, -5.408], [2.185, 10.925, -5.408], [2.185, 2.185, -5.408], [2.185, 6.555, -5.408], [6.555, 0.0, -3.863], [6.555, 4.37, -3.863], [6.555, 8.74, -3.863], [2.185, 0.0, -3.863], [2.185, 4.37, -3.863], [2.185, 8.74, -3.863], [0.0, 8.74, -2.318], [0.0, 13.11, -2.318], [0.0, 4.37, -2.318], [4.37, 8.74, -2.318], [4.37, 13.11, -2.318], [4.37, 4.37, -2.318], [0.0, 10.925, -0.772], [0.0, 2.185, -0.772], [0.0, 6.555, -0.772], [4.37, 10.925, -0.772], [4.37, 2.185, -0.772], [4.37, 6.555, -0.772], [2.185, 6.555, 0.772], [2.185, 10.925, 0.772], [2.185, 2.185, 0.772], [6.555, 6.555, 0.772], [6.555, 10.925, 0.772], [6.555, 2.185, 0.772], [2.185, 8.74, 2.318], [2.185, 0.0, 2.318], [2.185, 4.37, 2.318], [6.555, 8.74, 2.318], [6.555, 0.0, 2.318], [6.555, 4.37, 2.318], [4.37, 4.37, 3.863], [4.37, 8.74, 3.863], [4.37, 13.11, 3.863], [0.0, 4.37, 3.863], [0.0, 8.74, 3.863], [0.0, 13.11, 3.863], [4.37, 6.555, 5.408], [4.37, 10.925, 5.408], [4.37, 2.185, 5.408], [0.0, 6.555, 5.408], [0.0, 10.925, 5.408], [0.0, 2.185, 5.408], [6.567, 2.269, 7.012], [6.548, 6.552, 6.966], [6.558, 10.865, 7.01], [2.171, 2.276, 6.926], [2.186, 6.429, 6.866], [2.185, 10.979, 6.932], [2.214, 8.656, 8.229], [2.2, 0.122, 8.465], [2.071, 4.372, 8.551], [6.657, 0.023, 8.52], [6.586, 8.661, 8.611], [6.479, 4.458, 8.654], [0.19, 7.961, 9.849], [4.23, 8.222, 9.923], [4.416, 0.193, 9.962], [4.201, 4.901, 10.127], [0.093, 12.905, 10.116], [8.671, 4.733, 10.252], [4.011, 10.815, 10.987], [0.964, 10.457, 11.069], [3.461, 6.673, 11.671], [4.195, 2.273, 11.904], [0.902, 6.628, 12.112], [2.357, 4.391, 12.33], [8.675, 1.458, 12.341], [7.024, 10.602, 12.332], [5.658, 13.015, 12.498], [8.65, 4.048, 12.588], [5.79, 7.533, 12.754], [6.23, 4.56, 12.96], [2.802, 9.006, 12.989], [2.504, 11.904, 13.109], [6.305, 2.0, 13.598], [2.149, 2.241, 13.723], [4.714, 11.014, 13.669], [0.542, 10.398, 13.754], [8.001, 6.449, 13.938], [3.302, 6.275, 14.041], [4.319, 8.467, 14.888], [1.346, 12.846, 14.932], [7.206, 12.41, 15.011], [7.057, 9.091, 15.072], [7.321, 4.102, 15.164], [1.179, 4.57, 15.134], [4.152, 0.358, 15.074], [4.232, 3.535, 15.142], [5.524, 6.012, 15.057], [1.154, 7.969, 15.276], [8.523, 1.778, 15.207], [2.674, 10.518, 15.388], [5.089, 10.554, 16.311], [6.176, 2.067, 16.326], [2.089, 1.782, 16.416], [0.316, 10.929, 16.418], [3.336, 6.554, 16.509], [7.687, 6.237, 16.561], [2.631, 4.172, 17.49], [5.504, 12.896, 17.435], [8.441, 8.587, 17.501], [8.484, 3.533, 17.704], [2.641, 12.322, 17.629], [5.555, 8.009, 17.654], [5.558, 4.722, 17.737], [8.501, 0.334, 17.695], [2.66, 9.118, 17.763], [4.16, 2.057, 17.998], [7.019, 10.791, 18.036], [1.161, 6.367, 17.932], [1.81, 2.155, 19.066], [4.614, 10.913, 18.971], [7.578, 6.659, 19.087], [6.514, 1.717, 18.993], [0.618, 10.506, 19.093], [3.478, 6.11, 19.129], [7.077, 4.146, 20.037], [1.249, 12.885, 20.138], [4.18, 8.511, 20.089], [4.127, 3.591, 20.358], [7.05, 12.329, 20.316], [1.219, 7.935, 20.354], [1.237, 4.675, 20.298], [4.085, 0.346, 20.286], [7.035, 9.113, 20.328], [8.499, 1.972, 20.647], [2.647, 10.629, 20.678], [5.585, 6.261, 20.627], [6.135, 2.207, 21.639], [0.319, 10.94, 21.772], [3.319, 6.634, 21.785], [2.065, 1.789, 21.766], [5.047, 10.54, 21.587], [8.013, 6.091, 21.578]]}, "structure_relaxed_in_r2scan": {"lattice_angstrom": [[8.74, 0.0, 0.0], [0.0, 13.11, 0.0], [0.843, 4.762, 38.413]], "species": ["Ir", "Ir", "Ir", "Zr", "Zr", "Zr", "Zr", "Zr", "Zr", "Ir", "Ir", "Ir", "Ir", "Ir", "Ir", "Ir", "Ir", "Ir", "Ir", "Al", "Zr", "Zr", "Zr", "Zr", "Ir", "Zr", "Al", "Ir", "Al", "Ir", "Al", "Ir", "Al", "Al", "Al", "Al", "Sb", "Sb", "Sb", "Sb", "Sb", "Sb", "Al", "Al", "Al", "Al", "Al", "Al", "Sb", "Sb", "Sb", "Sb", "Sb", "Sb", "Al", "Al", "Al", "Al", "Al", "Al", "Sb", "Sb", "Sb", "Sb", "Sb", "Sb", "Al", "Al", "Al", "Al", "Al", "Al", "Sb", "Sb", "Sb", "Sb", "Sb", "Sb", "Al", "Al", "Al", "Al", "Al", "Al", "Sb", "Sb", "Sb", "Sb", "Sb", "Sb", "Al", "Al", "Al", "Al", "Al", "Al", "Sb", "Sb", "Sb", "Sb", "Sb", "Sb", "Al", "Al", "Al", "Al", "Al", "Al", "Sb", "Sb", "Sb", "Sb", "Sb", "Sb", "Al", "Al", "Al", "Al", "Al", "Al", "Sb", "Sb", "Ir", "Sb", "Al", "Al", "Sb", "Sb", "Al", "Ir", "Sb", "Al", "Al", "Al", "Ir", "Ir", "Ir", "Ir", "Ir", "Al", "Ir", "Ir", "Zr", "Zr", "Ir", "Zr", "Zr", "Zr", "Ir", "Zr", "Ir", "Ir", "Ir", "Ir", "Ir", "Ir", "Ir", "Ir", "Ir", "Ir", "Ir", "Zr", "Zr", "Zr", "Zr", "Zr", "Zr", "Ir", "Ir", "Ir", "Ir", "Ir", "Ir", "Ir", "Ir", "Ir", "Ir", "Ir", "Ir", "Zr", "Zr", "Zr", "Zr", "Zr", "Zr", "Ir", "Ir", "Ir", "Ir", "Ir", "Ir", "Ir", "Ir", "Ir"], "cartesian_positions_angstrom": [[4.63, 8.596, -15.554], [1.824, 13.009, -15.663], [7.562, 4.264, -15.482], [7.451, 9.212, -15.523], [1.592, 8.071, -15.578], [4.616, 0.496, -15.665], [4.518, 3.683, -15.354], [7.481, 12.501, -15.472], [1.626, 4.835, -15.513], [0.21, 1.989, -15.464], [2.972, 10.592, -15.361], [5.937, 6.323, -15.138], [6.582, 2.016, -14.28], [3.43, 6.573, -14.211], [5.378, 10.845, -14.257], [2.429, 1.891, -13.948], [8.31, 6.24, -13.839], [0.894, 11.287, -13.796], [0.152, 8.713, -13.076], [0.1, 0.627, -13.205], [6.049, 8.119, -13.094], [3.032, 9.074, -13.07], [6.013, 4.725, -12.888], [3.214, 12.522, -13.092], [3.207, 4.28, -12.846], [0.189, 3.671, -13.075], [7.47, 10.857, -12.876], [6.094, 12.988, -12.605], [4.656, 2.098, -12.732], [1.606, 6.56, -11.937], [4.064, 6.516, -11.755], [7.015, 2.333, -11.686], [5.06, 10.787, -11.729], [2.026, 2.054, -11.52], [1.454, 10.837, -11.453], [7.942, 6.614, -11.364], [2.12, 4.525, -10.215], [2.084, 8.506, -10.133], [6.546, 8.867, -10.163], [6.527, 0.309, -10.048], [6.725, 4.347, -10.009], [2.232, 13.015, -9.953], [4.39, 4.4, -8.614], [4.35, 8.673, -8.566], [8.711, 13.096, -8.527], [8.693, 8.789, -8.514], [4.424, 13.104, -8.425], [0.071, 4.375, -8.416], [4.353, 2.233, -6.978], [4.369, 6.529, -6.969], [4.371, 10.863, -6.972], [0.01, 2.157, -6.947], [0.001, 6.601, -6.946], [0.004, 10.94, -6.947], [6.555, 10.925, -5.408], [6.555, 2.185, -5.408], [6.555, 6.555, -5.408], [2.185, 10.925, -5.408], [2.185, 2.185, -5.408], [2.185, 6.555, -5.408], [6.555, 0.0, -3.863], [6.555, 4.37, -3.863], [6.555, 8.74, -3.863], [2.185, 0.0, -3.863], [2.185, 4.37, -3.863], [2.185, 8.74, -3.863], [0.0, 8.74, -2.318], [0.0, 13.11, -2.318], [0.0, 4.37, -2.318], [4.37, 8.74, -2.318], [4.37, 13.11, -2.318], [4.37, 4.37, -2.318], [0.0, 10.925, -0.772], [0.0, 2.185, -0.772], [0.0, 6.555, -0.772], [4.37, 10.925, -0.772], [4.37, 2.185, -0.772], [4.37, 6.555, -0.772], [2.185, 6.555, 0.772], [2.185, 10.925, 0.772], [2.185, 2.185, 0.772], [6.555, 6.555, 0.772], [6.555, 10.925, 0.772], [6.555, 2.185, 0.772], [2.185, 8.74, 2.318], [2.185, 0.0, 2.318], [2.185, 4.37, 2.318], [6.555, 8.74, 2.318], [6.555, 0.0, 2.318], [6.555, 4.37, 2.318], [4.37, 4.37, 3.863], [4.37, 8.74, 3.863], [4.37, 13.11, 3.863], [0.0, 4.37, 3.863], [0.0, 8.74, 3.863], [0.0, 13.11, 3.863], [4.37, 6.555, 5.408], [4.37, 10.925, 5.408], [4.37, 2.185, 5.408], [0.0, 6.555, 5.408], [0.0, 10.925, 5.408], [0.0, 2.185, 5.408], [6.564, 2.22, 6.98], [6.56, 6.556, 6.983], [6.552, 10.829, 7.026], [2.169, 2.31, 6.914], [2.179, 6.51, 6.891], [2.198, 10.943, 6.962], [2.307, 8.663, 8.376], [2.134, 0.143, 8.407], [2.077, 4.423, 8.538], [6.549, 0.002, 8.495], [6.561, 8.639, 8.664], [6.512, 4.391, 8.587], [0.207, 8.28, 9.957], [4.288, 8.027, 10.161], [4.289, 0.078, 9.962], [4.26, 4.749, 10.088], [0.006, 13.045, 10.04], [8.669, 4.722, 10.213], [3.84, 10.739, 11.061], [0.88, 10.722, 11.169], [4.116, 6.284, 11.924], [4.015, 2.407, 11.702], [0.751, 6.788, 12.081], [2.341, 4.616, 12.442], [8.406, 1.759, 12.161], [6.867, 11.146, 12.398], [5.447, 13.435, 12.549], [8.584, 4.34, 12.585], [5.827, 8.159, 12.806], [6.127, 5.012, 12.724], [2.545, 9.796, 13.348], [2.244, 12.72, 13.235], [6.072, 2.521, 13.486], [2.096, 2.35, 13.646], [4.44, 11.515, 13.668], [0.358, 11.036, 13.819], [7.84, 6.786, 13.853], [2.968, 7.041, 13.911], [4.193, 9.042, 15.116], [1.09, 13.361, 15.339], [7.046, 12.955, 15.031], [6.853, 9.699, 15.22], [7.057, 4.589, 15.259], [0.989, 4.931, 15.151], [3.978, 0.829, 15.179], [4.117, 4.015, 14.929], [5.279, 6.484, 14.817], [0.898, 8.377, 15.292], [8.382, 2.359, 14.776], [2.465, 11.084, 15.496], [4.904, 11.426, 16.295], [6.117, 2.305, 16.202], [1.62, 2.536, 16.478], [0.088, 11.257, 16.521], [3.201, 6.949, 16.464], [7.342, 7.02, 16.406], [2.823, 4.583, 17.6], [5.757, 13.32, 17.818], [8.602, 8.906, 17.86], [8.337, 4.0, 17.742], [2.506, 12.72, 17.76], [5.438, 8.358, 17.691], [5.444, 5.134, 17.62], [8.391, 0.777, 17.795], [2.558, 9.515, 17.706], [3.918, 2.11, 17.672], [6.742, 10.756, 17.957], [0.922, 6.416, 17.534], [1.79, 2.612, 19.141], [4.452, 11.31, 18.959], [7.57, 6.747, 18.97], [6.192, 2.685, 18.818], [0.257, 11.219, 19.149], [3.007, 6.816, 19.092], [7.162, 4.56, 20.425], [1.303, 13.34, 20.261], [4.205, 8.935, 20.234], [3.964, 4.061, 20.257], [6.9, 12.7, 20.358], [1.071, 8.388, 20.335], [1.091, 5.148, 20.317], [4.0, 0.832, 20.197], [6.882, 9.418, 20.41], [8.205, 2.082, 20.34], [2.409, 10.84, 20.521], [5.322, 6.47, 20.178], [5.903, 2.494, 21.493], [0.212, 11.432, 21.864], [3.354, 7.049, 21.797], [1.589, 2.454, 21.81], [4.804, 11.154, 21.564], [7.565, 6.986, 21.527]]}}, {"contact_face": "(111)", "contact_strains_percent": [0.4, -3.4], "area_angstrom2": 114.6, "formula": "Al49Ir67Sb46Zr34", "electron_barrier_eV": 0.99, "hole_barrier_eV": 0.58, "interface_energy_J_per_m2": 0.84, "rough_electron_barriers_at_the_semiconductors_upper_and_lower_faces_from_the_field_in_its_middle_eV": [1.13, 0.84], "k_mesh": [4, 2, 1], "largest_force_eV_per_angstrom": 0.092, "relaxation_settled": true, "thickest_mixed_layer_angstrom": 1.9, "contact_atoms": 101, "contact_atoms_over_3.6_angstrom_from_the_semiconductors": 57, "structure_from_the_learned_potential": {"lattice_angstrom": [[-8.74, 0.0, 0.0], [-4.37, -13.11, 0.0], [-1.899, -5.05, 38.031]], "species": ["Ir", "Ir", "Ir", "Ir", "Ir", "Ir", "Ir", "Ir", "Ir", "Ir", "Ir", "Ir", "Ir", "Ir", "Ir", "Zr", "Zr", "Zr", "Zr", "Zr", "Al", "Al", "Al", "Al", "Ir", "Al", "Ir", "Ir", "Ir", "Ir", "Al", "Ir", "Al", "Sb", "Sb", "Sb", "Sb", "Sb", "Sb", "Al", "Al", "Al", "Al", "Al", "Al", "Sb", "Sb", "Sb", "Sb", "Sb", "Sb", "Al", "Al", "Al", "Al", "Al", "Al", "Sb", "Sb", "Sb", "Sb", "Sb", "Sb", "Al", "Al", "Al", "Al", "Al", "Al", "Sb", "Sb", "Sb", "Sb", "Sb", "Sb", "Al", "Al", "Al", "Al", "Al", "Al", "Sb", "Sb", "Sb", "Sb", "Sb", "Sb", "Al", "Al", "Al", "Al", "Al", "Al", "Sb", "Sb", "Sb", "Sb", "Sb", "Sb", "Al", "Al", "Al", "Al", "Al", "Al", "Sb", "Sb", "Sb", "Sb", "Sb", "Sb", "Al", "Al", "Al", "Al", "Al", "Sb", "Al", "Sb", "Sb", "Ir", "Zr", "Zr", "Zr", "Sb", "Zr", "Ir", "Ir", "Ir", "Ir", "Ir", "Zr", "Zr", "Zr", "Zr", "Zr", "Ir", "Ir", "Ir", "Ir", "Ir", "Ir", "Ir", "Ir", "Ir", "Ir", "Ir", "Ir", "Ir", "Ir", "Ir", "Zr", "Zr", "Zr", "Zr", "Zr", "Ir", "Ir", "Ir", "Ir", "Ir", "Zr", "Zr", "Zr", "Zr", "Zr", "Ir", "Ir", "Ir", "Ir", "Ir", "Ir", "Ir", "Ir", "Ir", "Ir", "Ir", "Ir", "Ir", "Ir", "Ir", "Zr", "Zr", "Zr", "Zr", "Zr", "Ir", "Ir", "Ir", "Ir", "Ir", "Zr", "Zr", "Zr", "Zr", "Zr"], "cartesian_positions_angstrom": [[-2.852, -7.421, -14.966], [-11.587, -12.672, -14.936], [-7.197, -10.002, -14.969], [-2.856, -2.164, -14.86], [-7.194, -4.781, -14.698], [-9.607, -9.052, -14.861], [-9.64, -3.814, -14.793], [-5.233, -1.184, -14.748], [-5.254, -6.463, -14.766], [-5.252, -11.656, -14.674], [-3.25, -4.8, -14.544], [-7.624, -7.368, -14.585], [-11.931, -10.035, -14.556], [-7.58, -12.614, -14.454], [-7.571, -2.147, -14.39], [-0.899, -0.958, -13.183], [-5.246, -8.777, -13.251], [-9.732, -6.211, -13.174], [-9.52, -11.29, -13.142], [-5.273, -3.636, -13.07], [-8.355, -3.775, -12.626], [-12.568, -11.555, -12.616], [-8.301, -8.721, -12.605], [-3.88, -6.345, -12.542], [-10.955, -8.5, -12.55], [-3.873, -1.086, -12.481], [-6.429, -0.46, -12.467], [-2.254, -3.358, -12.451], [-6.53, -6.232, -12.297], [-6.808, -10.818, -12.374], [-7.131, -2.068, -10.851], [-8.677, -0.163, -10.703], [-1.317, -2.179, -10.568], [-6.883, -12.594, -10.421], [-6.509, -8.588, -10.435], [-10.684, -12.189, -10.118], [-2.281, -4.736, -10.126], [-6.579, -4.634, -10.147], [-10.873, -9.107, -10.089], [-8.643, -8.722, -8.625], [-4.386, -8.782, -8.623], [-8.811, -4.414, -8.571], [-4.399, -4.42, -8.523], [-8.687, -12.98, -8.453], [-4.42, -13.103, -8.345], [-8.735, -6.579, -6.992], [-8.741, -2.244, -6.927], [-4.379, -6.612, -6.989], [-4.379, -2.165, -7.033], [-8.702, -10.824, -6.926], [-4.401, -10.876, -6.929], [-6.555, -10.925, -5.408], [-6.555, -6.555, -5.408], [-10.925, -10.925, -5.408], [-2.185, -6.555, -5.408], [-2.185, -2.185, -5.408], [-6.555, -2.185, -5.408], [-6.555, -8.74, -3.863], [-6.555, -4.37, -3.863], [-10.925, -8.74, -3.863], [-2.185, -4.37, -3.863], [-6.555, -13.11, -3.863], [-10.925, -13.11, -3.863], [0.0, 0.0, -2.318], [-4.37, -8.74, -2.318], [-4.37, 0.0, -2.318], [-8.74, -8.74, -2.318], [-8.74, -4.37, -2.318], [-4.37, -4.37, -2.318], [-4.37, -10.925, -0.772], [-4.37, -6.555, -0.772], [-8.74, -10.925, -0.772], [-8.74, -6.555, -0.772], [-8.74, -2.185, -0.772], [-4.37, -2.185, -0.772], [-6.555, -2.185, 0.772], [-10.925, -10.925, 0.772], [-2.185, -2.185, 0.772], [-6.555, -10.925, 0.772], [-6.555, -6.555, 0.772], [-10.925, -6.555, 0.772], [-10.925, -13.11, 2.318], [-10.925, -8.74, 2.318], [-6.555, -13.11, 2.318], [-6.555, -8.74, 2.318], [-6.555, -4.37, 2.318], [-2.185, -4.37, 2.318], [-4.37, -4.37, 3.863], [-4.37, 0.0, 3.863], [-8.74, -4.37, 3.863], [0.0, 0.0, 3.863], [-4.37, -8.74, 3.863], [-8.74, -8.74, 3.863], [-4.37, -2.185, 5.408], [-8.74, -10.925, 5.408], [-8.74, -2.185, 5.408], [-4.37, -10.925, 5.408], [-4.37, -6.555, 5.408], [-8.74, -6.555, 5.408], [-2.186, -6.603, 6.945], [-2.183, -2.145, 7.015], [-6.554, -6.661, 6.988], [-6.566, -2.172, 7.001], [-10.908, -10.954, 6.849], [-6.571, -10.91, 6.905], [-6.511, -4.446, 8.483], [-10.998, -12.961, 8.488], [-2.105, -4.421, 8.51], [-10.925, -8.847, 8.51], [-6.687, -8.89, 8.558], [-6.608, -12.977, 8.552], [-8.628, -5.088, 10.063], [-4.545, -9.692, 10.057], [-8.823, -12.237, 10.058], [-4.406, -12.424, 10.116], [-4.322, -4.344, 10.114], [-3.895, -7.04, 10.226], [-8.703, -9.408, 10.342], [-4.944, -1.749, 10.499], [-9.227, -2.21, 10.564], [-9.939, -7.248, 10.527], [-2.504, -0.493, 11.988], [-11.318, -10.94, 12.038], [-6.933, -3.273, 12.098], [-6.846, -8.185, 12.227], [-2.357, -5.505, 12.262], [-8.627, -11.073, 12.202], [-4.211, -8.536, 12.334], [-8.313, -5.805, 12.378], [-8.521, -0.282, 12.366], [-4.14, -3.411, 12.448], [-9.778, -8.28, 13.056], [-5.46, -10.93, 13.119], [-5.436, -0.422, 13.119], [-5.347, -5.757, 13.2], [-9.755, -2.984, 13.366], [-3.356, -1.699, 14.357], [-7.379, -1.718, 14.435], [-7.706, -9.569, 14.428], [-3.326, -6.974, 14.441], [-7.389, -12.204, 14.415], [-11.72, -9.6, 14.437], [-12.071, -12.198, 14.557], [-7.683, -4.338, 14.519], [-7.321, -6.925, 14.714], [-2.999, -4.316, 14.72], [-9.692, -5.985, 14.829], [-9.693, -11.185, 14.858], [-0.981, -0.701, 14.851], [-5.333, -3.309, 14.924], [-5.305, -8.61, 14.929], [-1.055, -3.269, 16.403], [-5.441, -0.606, 16.276], [-5.451, -11.081, 16.276], [-9.818, -8.488, 16.248], [-5.393, -5.867, 16.337], [-7.151, -8.496, 16.814], [-2.703, -5.919, 16.818], [-7.129, -3.105, 16.811], [-2.77, -0.54, 16.739], [-11.465, -10.921, 16.804], [-8.349, -5.949, 17.403], [-4.014, -3.27, 17.417], [-8.384, -0.63, 17.346], [-8.401, -11.133, 17.392], [-4.006, -8.518, 17.412], [-6.249, -9.951, 18.759], [-10.606, -7.337, 18.853], [-6.271, -4.696, 18.756], [-1.916, -2.067, 18.76], [-10.655, -12.565, 18.704], [-5.933, -7.305, 18.96], [-1.548, -4.694, 18.926], [-5.928, -2.06, 18.972], [-5.927, -12.548, 18.909], [-10.294, -9.933, 19.033], [-8.243, -8.342, 19.27], [-3.886, -5.704, 19.236], [-8.277, -3.069, 19.252], [-3.909, -0.418, 19.163], [-3.899, -10.939, 19.231], [-8.386, -5.886, 20.618], [-4.068, -3.262, 20.613], [-8.389, -0.618, 20.562], [-8.415, -11.121, 20.628], [-4.045, -8.485, 20.627], [-5.696, -10.952, 21.134], [-9.943, -8.357, 21.245], [-5.63, -5.688, 21.179], [-1.354, -3.115, 21.148], [-5.628, -0.413, 21.103], [-7.046, -8.533, 21.797], [-2.62, -5.904, 21.735], [-7.039, -3.307, 21.718], [-2.638, -0.673, 21.641], [-11.395, -11.139, 21.709]]}, "structure_relaxed_in_r2scan": {"lattice_angstrom": [[-8.74, 0.0, 0.0], [-4.37, -13.11, 0.0], [-1.861, -5.068, 38.025]], "species": ["Ir", "Ir", "Ir", "Ir", "Ir", "Ir", "Ir", "Ir", "Ir", "Ir", "Ir", "Ir", "Ir", "Ir", "Ir", "Zr", "Zr", "Zr", "Zr", "Zr", "Al", "Al", "Al", "Al", "Ir", "Al", "Ir", "Ir", "Ir", "Ir", "Al", "Ir", "Al", "Sb", "Sb", "Sb", "Sb", "Sb", "Sb", "Al", "Al", "Al", "Al", "Al", "Al", "Sb", "Sb", "Sb", "Sb", "Sb", "Sb", "Al", "Al", "Al", "Al", "Al", "Al", "Sb", "Sb", "Sb", "Sb", "Sb", "Sb", "Al", "Al", "Al", "Al", "Al", "Al", "Sb", "Sb", "Sb", "Sb", "Sb", "Sb", "Al", "Al", "Al", "Al", "Al", "Al", "Sb", "Sb", "Sb", "Sb", "Sb", "Sb", "Al", "Al", "Al", "Al", "Al", "Al", "Sb", "Sb", "Sb", "Sb", "Sb", "Sb", "Al", "Al", "Al", "Al", "Al", "Al", "Sb", "Sb", "Sb", "Sb", "Sb", "Sb", "Al", "Al", "Al", "Al", "Al", "Sb", "Al", "Sb", "Sb", "Ir", "Zr", "Zr", "Zr", "Sb", "Zr", "Ir", "Ir", "Ir", "Ir", "Ir", "Zr", "Zr", "Zr", "Zr", "Zr", "Ir", "Ir", "Ir", "Ir", "Ir", "Ir", "Ir", "Ir", "Ir", "Ir", "Ir", "Ir", "Ir", "Ir", "Ir", "Zr", "Zr", "Zr", "Zr", "Zr", "Ir", "Ir", "Ir", "Ir", "Ir", "Zr", "Zr", "Zr", "Zr", "Zr", "Ir", "Ir", "Ir", "Ir", "Ir", "Ir", "Ir", "Ir", "Ir", "Ir", "Ir", "Ir", "Ir", "Ir", "Ir", "Zr", "Zr", "Zr", "Zr", "Zr", "Ir", "Ir", "Ir", "Ir", "Ir", "Zr", "Zr", "Zr", "Zr", "Zr"], "cartesian_positions_angstrom": [[-2.873, -7.407, -14.922], [-11.601, -12.646, -14.917], [-7.211, -9.983, -14.942], [-2.884, -2.141, -14.826], [-7.234, -4.785, -14.776], [-9.657, -9.088, -14.896], [-9.693, -3.836, -14.761], [-5.282, -1.208, -14.778], [-5.303, -6.487, -14.794], [-5.314, -11.702, -14.701], [-3.336, -4.78, -14.575], [-7.691, -7.374, -14.523], [-12.015, -10.039, -14.506], [-7.663, -12.599, -14.393], [-7.638, -2.157, -14.384], [-0.963, -0.983, -13.162], [-5.274, -8.729, -13.216], [-9.785, -6.166, -13.121], [-9.61, -11.249, -13.106], [-5.305, -3.58, -13.075], [-8.345, -3.806, -12.61], [-12.66, -11.554, -12.589], [-8.351, -8.736, -12.582], [-3.938, -6.268, -12.546], [-10.949, -8.478, -12.543], [-3.93, -1.075, -12.436], [-6.463, -0.462, -12.486], [-2.337, -3.389, -12.425], [-6.562, -6.043, -12.349], [-6.824, -10.787, -12.356], [-7.138, -2.079, -10.852], [-8.719, -0.184, -10.706], [-1.226, -2.282, -10.584], [-6.914, -12.63, -10.478], [-6.524, -8.663, -10.418], [-10.696, -12.223, -10.114], [-2.175, -4.844, -10.146], [-6.477, -4.584, -10.114], [-10.879, -9.118, -10.078], [-8.638, -8.726, -8.633], [-4.404, -8.786, -8.633], [-8.731, -4.369, -8.59], [-4.293, -4.432, -8.525], [-8.676, -13.015, -8.469], [-4.355, -13.101, -8.347], [-8.732, -6.558, -7.005], [-8.729, -2.234, -6.912], [-4.377, -6.617, -6.984], [-4.363, -2.185, -7.026], [-8.702, -10.844, -6.941], [-4.399, -10.874, -6.931], [-6.555, -10.925, -5.408], [-6.555, -6.555, -5.408], [-10.925, -10.925, -5.408], [-2.185, -6.555, -5.408], [-2.185, -2.185, -5.408], [-6.555, -2.185, -5.408], [-6.555, -8.74, -3.863], [-6.555, -4.37, -3.863], [-10.925, -8.74, -3.863], [-2.185, -4.37, -3.863], [-6.555, -13.11, -3.863], [-10.925, -13.11, -3.863], [0.0, 0.0, -2.318], [-4.37, -8.74, -2.318], [-4.37, 0.0, -2.318], [-8.74, -8.74, -2.318], [-8.74, -4.37, -2.318], [-4.37, -4.37, -2.318], [-4.37, -10.925, -0.772], [-4.37, -6.555, -0.772], [-8.74, -10.925, -0.772], [-8.74, -6.555, -0.772], [-8.74, -2.185, -0.772], [-4.37, -2.185, -0.772], [-6.555, -2.185, 0.772], [-10.925, -10.925, 0.772], [-2.185, -2.185, 0.772], [-6.555, -10.925, 0.772], [-6.555, -6.555, 0.772], [-10.925, -6.555, 0.772], [-10.925, -13.11, 2.318], [-10.925, -8.74, 2.318], [-6.555, -13.11, 2.318], [-6.555, -8.74, 2.318], [-6.555, -4.37, 2.318], [-2.185, -4.37, 2.318], [-4.37, -4.37, 3.863], [-4.37, 0.0, 3.863], [-8.74, -4.37, 3.863], [0.0, 0.0, 3.863], [-4.37, -8.74, 3.863], [-8.74, -8.74, 3.863], [-4.37, -2.185, 5.408], [-8.74, -10.925, 5.408], [-8.74, -2.185, 5.408], [-4.37, -10.925, 5.408], [-4.37, -6.555, 5.408], [-8.74, -6.555, 5.408], [-2.195, -6.613, 6.942], [-2.181, -2.137, 7.02], [-6.548, -6.66, 7.007], [-6.564, -2.181, 7.007], [-10.904, -10.941, 6.842], [-6.568, -10.916, 6.913], [-6.547, -4.448, 8.531], [-10.976, -12.961, 8.46], [-2.146, -4.429, 8.498], [-10.892, -8.853, 8.494], [-6.633, -8.896, 8.579], [-6.576, -12.979, 8.568], [-8.678, -5.124, 10.089], [-4.445, -9.69, 10.049], [-8.801, -12.212, 10.058], [-4.336, -12.47, 10.122], [-4.338, -4.329, 10.123], [-3.91, -7.01, 10.295], [-8.699, -9.385, 10.337], [-4.929, -1.735, 10.506], [-9.269, -2.245, 10.585], [-9.966, -7.255, 10.533], [-2.517, -0.491, 11.986], [-11.316, -10.913, 12.131], [-6.929, -3.258, 12.096], [-6.838, -8.209, 12.234], [-2.375, -5.478, 12.298], [-8.6, -11.054, 12.205], [-4.157, -8.58, 12.384], [-8.375, -5.822, 12.414], [-8.523, -0.322, 12.379], [-4.14, -3.383, 12.459], [-9.778, -8.256, 13.069], [-5.493, -10.95, 13.136], [-5.452, -0.434, 13.12], [-5.376, -5.769, 13.204], [-9.752, -2.963, 13.383], [-3.341, -1.684, 14.368], [-7.373, -1.672, 14.491], [-7.695, -9.552, 14.425], [-3.291, -6.953, 14.462], [-7.407, -12.206, 14.428], [-11.687, -9.562, 14.545], [-12.048, -12.154, 14.501], [-7.652, -4.293, 14.473], [-7.329, -6.898, 14.733], [-3.023, -4.316, 14.731], [-9.672, -5.918, 14.9], [-9.675, -11.181, 14.906], [-0.97, -0.649, 14.881], [-5.33, -3.284, 14.932], [-5.293, -8.587, 14.93], [-1.049, -3.263, 16.404], [-5.434, -0.6, 16.292], [-5.449, -11.082, 16.302], [-9.789, -8.469, 16.287], [-5.393, -5.851, 16.36], [-7.129, -8.496, 16.823], [-2.705, -5.913, 16.834], [-7.125, -3.125, 16.819], [-2.765, -0.566, 16.749], [-11.493, -10.975, 16.806], [-8.353, -5.917, 17.429], [-4.017, -3.25, 17.406], [-8.393, -0.626, 17.367], [-8.4, -11.134, 17.394], [-4.012, -8.51, 17.398], [-6.191, -9.91, 18.774], [-10.562, -7.303, 18.84], [-6.223, -4.662, 18.781], [-1.865, -2.036, 18.768], [-10.608, -12.542, 18.709], [-5.997, -7.258, 18.941], [-1.612, -4.654, 18.938], [-5.979, -2.032, 18.973], [-5.979, -12.507, 18.89], [-10.355, -9.893, 18.985], [-8.251, -8.399, 19.301], [-3.889, -5.769, 19.256], [-8.276, -3.117, 19.27], [-3.904, -0.485, 19.188], [-3.891, -11.003, 19.25], [-8.399, -5.852, 20.626], [-4.05, -3.228, 20.614], [-8.371, -0.595, 20.58], [-8.406, -11.093, 20.625], [-4.052, -8.469, 20.629], [-5.676, -10.971, 21.128], [-9.995, -8.356, 21.228], [-5.606, -5.702, 21.193], [-1.324, -3.096, 21.162], [-5.613, -0.401, 21.117], [-7.065, -8.522, 21.774], [-2.624, -5.908, 21.744], [-7.003, -3.32, 21.725], [-2.613, -0.667, 21.643], [-11.376, -11.12, 21.723]]}}], "notes_on_the_results": {"notes": ["the relaxation of cell 1 stopped before it had settled, so those values aren't a fully relaxed interface's", "in all of its cells the two crystals have mixed, so the interface isn't abrupt: the barrier there is that of the mixed layer found, and not of the contact's own crystal and face, and the interface energy includes the heat of that reaction, as far as this thin cell and short search let it go", "the search could add or remove atoms at the chemical potentials given, as if from a reservoir, and the interface energy includes what that gained; had the two crystals been their only source, with pure elements left over, the same cells would give 0.90 J/m², or less if those elements reacted in turn"]}, "run_times": ["structure search with the learned potential PET-MAD, 3 runs (167 to 196 atoms): 1,048 to 1,120 s each on 16 vCPUs (AMD EPYC, Intel Xeon).", "r²SCAN relaxation in our DFT code, 2 runs (194 to 196 atoms): 451 to 1,092 s each on 60 vCPUs (AMD EPYC).", "r²SCAN single point in our DFT code (194 atoms): 524 s on 60 vCPUs (Intel Xeon).", "r²SCAN single point in our DFT code (196 atoms): 210 s on 60 vCPUs (AMD EPYC)."]}